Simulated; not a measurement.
{"title": "HF adding across the Hf–O back bond of (*O)₃HfF, with H₂O as the proton's relay, on α-cristobalite SiO₂(101) with 4.9 single silanols per nm²", "sort": "addition across a back bond", "process": "chemical etching, by neutral molecules or atoms in a vacuum, with no ions, light or solvent", "equation": "(*O)₃HfF + HF(g) + H₂O(g) → (*O)₂HfF₂···*OH + H₂O(g)", "notation": "A star marks an atom that is bound to the rest of the solid, a dot a dangling bond, and (g) one molecule or atom in the gas.", "surface": "α-cristobalite SiO₂(101) with 4.9 single silanols per nm². Hf took the place of the reacting Si atom. On the reacting Hf atom, F took the place of OH.", "molecules": ["HF, hydrogen fluoride", "H₂O, water"], "series": [{"series": "A molecule breaks one of a surface atom's bonds (the etchant: HF; the surface: α-cristobalite SiO₂(101) with 4.9 single silanols per nm²; the site: 1; the bond: to *O (a back bond); the atom's end groups: F; the atom's bonds to the solid: 3; the reacting element: Hf)", "what_changes": "the proton's relay", "here": "H₂O"}, {"series": "A molecule breaks one of a surface atom's bonds (the etchant: HF; the proton's relay: H₂O; the surface: α-cristobalite SiO₂(101) with 4.9 single silanols per nm²; the site: 1; the bond: to *O (a back bond); the atom's end groups: F; the atom's bonds to the solid: 3)", "what_changes": "the reacting element", "here": "Hf"}, {"series": "A molecule breaks one of a surface atom's bonds (the etchant: HF; the proton's relay: H₂O; the surface: α-cristobalite SiO₂(101) with 4.9 single silanols per nm²; the site: 1; the atom's end groups at first: F; the reacting element: Hf; the kind of bond: one to the solid; the earlier steps' gas: HF)", "what_changes": "the number of earlier steps on that atom", "here": "0, (*O)₃HfF, bond to *O (a back bond)"}], "method": {"slab": "The slab was cut from the bulk crystal, with two sheets of tetrahedra. Its lowest layers are held at the bulk's places, and their cut bonds are capped with H. Its top was annealed with the learned potential PET-MAD-S 1.6, and r²SCAN+rVV10 then chose among several forms. For this record DFT relaxed all but the 40 held atoms of the slab's 111 (HfSi₃₁H₁₅O₆₃F), in a periodic cell of 12.86 by 12.86 Å at 99° (1.63 nm²) that is 25 Å high. The cell's sides and the held atoms' places were set beforehand, with our DFT code, another plane-wave PAW code.", "dft": "Plane-wave PAW DFT in VASP 6.6.1, with a cutoff of 500 eV, the Γ point alone, Gaussian smearing of 0.01 eV and a dipole correction. Each gas is one molecule in a box, at the same cutoff. The PAW datasets are VASP's F_GW_new, H_GW, Hf_sv_GW, O_GW_new and Si, whose projectors are applied in real space on slabs. Structures were converged on r²SCAN+rVV10's own forces, to 0.03 eV/Å unless a doubt says otherwise, by our optimiser, in which a learned potential only chooses the next point. Each energy is then a single point from a fresh start, with its total moment held at a whole number. Where a closed shell on a slab had orbitals that polarise easily, or a narrow gap, a start with opposed moments was tried too, and a triplet if that won, if the gap was narrow or, in r²SCAN+rVV10, if one atom had filled and empty levels close together. A molecule with a small gap was tried at other total moments. Other methods began from r²SCAN+rVV10's moments, and on a slab kept an open shell's total. The lowest state is given, and that search can miss a lower one. The values in HSE06-D3(BJ), rev-vdW-DF2 and RPBE are such single points on r²SCAN+rVV10's structures, and not those methods' own minima or saddles. RPBE has no dispersion term, so can put a state that dispersion binds, as it does a large adsorbed molecule, far too high. Short launches in RPBE start each run, seed its spins, and print the charges of r²SCAN+rVV10's orbitals, which they then hold still. Their energies and forces, of which VASP can warn, aren't used. HSE06's exact exchange is on VASP's coarser grid (PRECFOCK = Fast), which by an estimate puts about 1% of such cases off by 0.02 to 0.05 eV, or over 10% of a small value.", "search": "Paths were searched with the potential PET-MAD (PET-MAD-S 1.6, learned from r²SCAN without spin), with D3(BJ) added. From 3 choices of reacting atoms it relaxed 179 poses with the bonds half made, tried to climb from 26 of them to saddles, and drove the bonds from 16 other starts, and found 36 paths, repeats included. One of the lowest paths was then tried in DFT. A lower path, or another reaction altogether, may exist. Any barrier between the gas and the path's start wasn't searched for in DFT. Beside those counts, a second search from 40 new starts, with another learned potential, offered DFT two further paths. The lowest product was also sought by a second search, from new starts.", "clusters": "A value “on a cluster” is the slab's in HSE06-D3(BJ), plus the named method's less HSE06-D3(BJ)'s on H8F2HfO4Si, which is cut from each structure around the reacting atoms, with H on its 5 cut bonds. A gas is its own cluster. Those runs are PySCF's, all-electron and scalar-relativistic (X2C), with density fitting and no counterpoise correction. The functionals are in x2c-TZVPPall with added diffuse functions, and the VV10 and rVV10 terms are evaluated on densities that were converged without them. Whatever the cluster leaves out, such as most of a molecule's binding by dispersion, stays the hybrid's. As a test of the cut, the change from r²SCAN+rVV10 to HSE06-D3(BJ) in the reaction energy differs by 0.04 eV between cluster and slab, or 3% of that value. In six steps of deposition, ωB97M-V's values on a cluster lay a mean 0.07 eV (6%) from its values on the whole slab in our DFT code, mostly binding more, and 0.19 eV (25%) for one adsorption.", "zero_point_terms": "They are harmonic, from the vibrations of 11 atoms at and around the reacting bonds, with all the others held. DFT's are from central differences of 0.03 Å, which soften the turning of an X–H, so that a free H₂'s or HF's reads up to about 200i cm⁻¹. "}, "known_errors": ["Where 17 saddles from the same search were set against experiments, mostly for small molecules on silicon and metals, r²SCAN+rVV10's energy from the gas was off by 0.38 eV on average (70% of their mean size), and too low in 16. Against seven measured activation energies of eliminations from silanes, halodisilanes and germanes in the gas, r²SCAN+rVV10 with zero-point terms was off by 0.18 eV on average (8%), and missed our mark on the changes between like reactions (0.28 eV off, or about 100% of their mean size). On those molecules ωB97M-V (7%) and CCSD(T) (5%) met our marks. The highest step of one atom's removal didn't predict the measured activation energies of eight whole etches of Si and SiO₂, and missed our mark. Three of those, all by halogens or their atoms, had a stage for which no path to a stable product was found, and the other five were off by 0.8 eV on average (about 80%). These checks, and any counts of repeated searches, are from calculations in our DFT code, another code. The quickest 26 of 28 steps that were searched afresh in both codes had the same sort of outcome, though in one a search found only a part of the path. Their r²SCAN+rVV10 barriers and other energies differed by a mean 0.018 eV (under 2%), and by at most 0.05 eV but for two reaction energies (0.13 and 0.28 eV), whose searches probably found different products. The other 2 weren't compared.", "In a random 44 steps with a whole barrier, a harder search from another seed moved that by a mean 0.04 eV (3%), and lowered no highest saddle by over 0.05 eV, but in two it found only a barrier 0.3 or 0.5 eV (5 or 48%) higher. Of eight with a partial or stray path, it lowered one by 1.05 eV (75% of those barriers' mean). Of 11 with no barrier, it gave a saddle in one. ", "Energies are electronic ones, extrapolated to no smearing, with no zero-point, thermal or entropy terms and no spin–orbit coupling. They hold for this slab and coverage, and the slab's size wasn't varied for this case."], "reacting_bonds": {"mechanism_searched": "The reacting Hf atom gains F, and its O gains H. The proton goes by way of H₂O, which takes it and gives up one of its own. The learned potential found no product in which those two stay apart, so they may keep a dative bond (···).", "site_and_mechanism": "by a relay", "bonds_to_form": ["Hf81–F112", "O114–H113", "O85–H115"], "bonds_to_break": ["F112–H113", "O114–H115"], "bonds_free_to_break_or_stay": ["Hf81–O85"]}, "outcome": "No barrier was found along this path. DFT followed it downhill to the reacted state. It starts 0.63 eV below the reactants apart, with the gas's nearest atom 2.9 Å from one of the surface's. That took a rough scan of the bonds' lengths out of a shallow minimum, which rose by no more than 0.06 eV. The step's largest rise is from the path's end to the products apart.", "values": [{"quantity": "barrier from the path's start to its end", "definition": "No saddle was found, in r²SCAN+rVV10. The other methods didn't test that.", "eV": {"r²SCAN+rVV10": 0.0}}, {"quantity": "largest rise", "definition": "Each method's own largest rise from one state to a later one, between the reactants and the products, among the states that it calculated. In r²SCAN+rVV10 it's from the path's end to the products apart. In r²SCAN+rVV10 its surface after the step lies 0.34 eV above the lowest product found, so a better way to the gas may need up to that much less.", "eV": {"r²SCAN+rVV10": 0.88, "HSE06-D3(BJ)": 0.82, "rev-vdW-DF2": 0.82, "RPBE": 0.5, "ωB97M-V on a cluster": 0.8}, "agreement": "The slab's 3 methods with dispersion span 0.06 eV, or 7% of r²SCAN+rVV10's value.", "zero_point_term_to_add_eV": {"r²SCAN+rVV10": -0.09}}, {"quantity": "reaction energy", "definition": "The energy of the products apart less that of the reactants apart. It's negative where the step releases energy. The surface after was relaxed from this path's end, and may not be in its lowest form.", "eV": {"r²SCAN+rVV10": -1.07, "HSE06-D3(BJ)": -0.89, "rev-vdW-DF2": -0.88, "RPBE": -0.52, "ωB97M-V on a cluster": -0.98}, "agreement": "The slab's 3 methods with dispersion agree on the sign, and span 0.19 eV, or 18% of r²SCAN+rVV10's value. RPBE, without dispersion, has the same sign as r²SCAN+rVV10.", "zero_point_term_to_add_eV": {"r²SCAN+rVV10": 0.11}}, {"quantity": "reaction energy to the lowest product found", "definition": "The same equation's energy, to the lowest product of a separate search over sites and conformers, which a learned potential proposed and DFT relaxed. No path to that product was calculated. This case's series take this value. Its route or site: by a relay. In it O57 is bonded to H115, Si53 and Hf81; Hf81 is bonded to F111, O78, O85, F112 and O57; F112 is bonded to Hf81; H115 is bonded to O57.", "eV": {"r²SCAN+rVV10": -1.4, "HSE06-D3(BJ)": -1.23, "rev-vdW-DF2": -1.25, "RPBE": -0.91}, "agreement": "The slab's 3 methods with dispersion agree on the sign, and span 0.17 eV, or 12% of r²SCAN+rVV10's value. RPBE, without dispersion, has the same sign as r²SCAN+rVV10."}, {"quantity": "reaction energy before anything leaves", "definition": "The energy of the path's end less that of the reactants apart.", "eV": {"r²SCAN+rVV10": -1.94, "HSE06-D3(BJ)": -1.72, "rev-vdW-DF2": -1.7, "RPBE": -1.02, "ωB97M-V on a cluster": -1.78}, "agreement": "The slab's 3 methods with dispersion agree on the sign, and span 0.24 eV, or 12% of r²SCAN+rVV10's value. RPBE, without dispersion, has the same sign as r²SCAN+rVV10.", "zero_point_term_to_add_eV": {"r²SCAN+rVV10": 0.2}}, {"quantity": "desorption energy of what leaves", "definition": "The energy of the products apart less that of the path's end. It includes the surface's relaxation afterwards, and no barrier to it was searched for. In r²SCAN+rVV10 its surface after the step lies 0.34 eV above the lowest product found, so a better way to the gas may need up to that much less.", "eV": {"r²SCAN+rVV10": 0.88, "HSE06-D3(BJ)": 0.82, "rev-vdW-DF2": 0.82, "RPBE": 0.5, "ωB97M-V on a cluster": 0.8}, "agreement": "The slab's 3 methods with dispersion agree on the sign, and span 0.06 eV, or 7% of r²SCAN+rVV10's value. RPBE, without dispersion, has the same sign as r²SCAN+rVV10.", "zero_point_term_to_add_eV": {"r²SCAN+rVV10": -0.09}}], "states": {"about": "All of these are r²SCAN+rVV10's, unless a key names another method. An atom's number is its place in the cell, and a bonded neighbour is any atom within about 1.3 times the sum of the covalent radii, which at a saddle can be a mere contact. Energies count from the surface before the step, with any arriving gas far away. Stiff vibrations are the harmonic ones above 1300 cm⁻¹, of the atoms around the reacting bonds alone. A slab's gap and edges are those of the whole thin slab at its k-points, surface states and underside included, so they aren't the material's own. Where a molecule has no bound empty level, its LUMO is a state of its box. The dipole is the whole cell's, and is positive where its positive end is on top. Bader's charges are from VASP's smooth valence density, in basins that critic2 found, and in tests lay up to 0.23 e from those of our DFT code (about 6% of Si's, and 10% of H's). ", "in_order": [{"state": "the surface before the step", "is": "a minimum", "lengths_Å": {"Hf81–O85": 1.93}, "bonded_neighbours_Å": {"Hf81": "F111 1.91, O85 1.93, O57 1.93, O78 1.94", "O85": "Si61 1.61, Hf81 1.93"}, "bader_charges_e": {"Hf81": 2.63, "O85": -1.44}, "gap_eV": {"r²SCAN+rVV10": 6.64, "HSE06-D3(BJ)": 7.67}, "band_edges_from_the_vacuum_eV": {"r²SCAN+rVV10": {"highest_filled": -8.24, "lowest_empty": -1.61}, "HSE06-D3(BJ)": {"highest_filled": -9.11, "lowest_empty": -1.45}}, "dipole_e_Å": -0.04, "angles_deg": {"Hf81–O85–Si61": 143}}, {"state": "the first arriving gas", "is": "a molecule of HF", "lengths_Å": {"F112–H113": 0.92}, "stiff_vibrations_per_cm": [4055], "bonded_neighbours_Å": {"F112": "H113 0.92", "H113": "F112 0.92"}, "bader_charges_e": {"F112": -0.77, "H113": 0.77}, "homo_lumo_gap_eV": {"r²SCAN+rVV10": 9.72, "HSE06-D3(BJ)": 10.73}}, {"state": "the second arriving gas", "is": "a molecule of H₂O", "lengths_Å": {"O114–H115": 0.96}, "stiff_vibrations_per_cm": [1629, 3778, 3882], "bonded_neighbours_Å": {"O114": "H115 0.96, H116 0.96", "H115": "O114 0.96"}, "bader_charges_e": {"O114": -1.25, "H115": 0.62}, "homo_lumo_gap_eV": {"r²SCAN+rVV10": 7.19, "HSE06-D3(BJ)": 7.95}}, {"state": "the path's start", "is": "no minimum, but the point from which DFT's free relaxation began, as the potential's search placed it", "energy_eV": -0.63, "lengths_Å": {"Hf81–F112": 4.42, "O114–H113": 1.64, "O85–H115": 3.11, "F112–H113": 0.95, "O114–H115": 0.96, "Hf81–O85": 1.93}}, {"state": "the path's end", "is": "a minimum", "energy_eV": -1.94, "lengths_Å": {"Hf81–F112": 1.96, "O114–H113": 0.96, "O85–H115": 1.05, "F112–H113": 2.31, "O114–H115": 1.48, "Hf81–O85": 2.17}, "stiff_vibrations_per_cm": [1444, 1603, 2366, 3550, 3791], "bonded_neighbours_Å": {"Hf81": "O57 1.94, O78 1.95, O85 2.17, F112 1.96, F111 1.98", "O85": "H115 1.05, Si61 1.65, Hf81 2.17", "F112": "Hf81 1.96", "H113": "O114 0.96", "O114": "H113 0.96, H116 0.98", "H115": "O85 1.05"}, "bader_charges_e": {"Hf81": 2.69, "O85": -1.5, "F112": -0.73, "H113": 0.68, "O114": -1.31, "H115": 0.7}, "gap_eV": {"r²SCAN+rVV10": 6.48, "HSE06-D3(BJ)": 7.54}, "dipole_e_Å": 0.03}, {"state": "the surface after the step", "is": "a minimum", "lengths_Å": {"Hf81–F112": 1.95, "O85–H115": 0.97, "Hf81–O85": 2.22}, "stiff_vibrations_per_cm": [3622], "bonded_neighbours_Å": {"Hf81": "O78 1.94, O57 1.94, O85 2.22, F112 1.95, F111 1.96", "O85": "H115 0.97, Si61 1.67, Hf81 2.22", "F112": "Hf81 1.95", "H115": "O85 0.97"}, "bader_charges_e": {"Hf81": 2.68, "O85": -1.47, "F112": -0.73, "H115": 0.7}, "gap_eV": {"r²SCAN+rVV10": 6.46, "HSE06-D3(BJ)": 7.59}, "band_edges_from_the_vacuum_eV": {"r²SCAN+rVV10": {"highest_filled": -8.35, "lowest_empty": -1.89}, "HSE06-D3(BJ)": {"highest_filled": -9.26, "lowest_empty": -1.67}}, "dipole_e_Å": -0.28}, {"state": "the leaving gas", "is": "a molecule of H₂O", "lengths_Å": {"O114–H113": 0.96}, "stiff_vibrations_per_cm": [1638, 3784, 3887], "bonded_neighbours_Å": {"H113": "O114 0.96", "O114": "H116 0.96, H113 0.96"}, "bader_charges_e": {"H113": 0.61, "O114": -1.24}, "homo_lumo_gap_eV": {"r²SCAN+rVV10": 7.2, "HSE06-D3(BJ)": 7.96}}]}, "structures": {"about": "Positions in Å of the reacting groups and the atoms that hold them, with the vacuum along +z. The minima and saddles are r²SCAN+rVV10's. The slab is periodic in its plane, so two bonded atoms may be printed a cell apart.", "the path's start": "O57 5.15 10.93 11.70; Si61 7.48 14.15 11.86; O78 3.41 13.22 12.51; Hf81 4.99 12.26 13.10; O85 6.49 13.48 12.94; F111 4.95 11.56 14.87; F112 4.67 14.51 16.89; H113 5.57 14.19 16.85; O114 7.06 13.52 16.70; H115 7.50 13.73 15.87; H116 6.96 12.56 16.70", "the path's end": "O57 5.33 11.02 11.73; Si61 7.51 14.12 11.76; O78 3.49 13.19 12.54; Hf81 4.91 12.09 13.30; O85 6.56 13.44 12.93; F111 3.91 10.61 14.14; F112 5.63 12.42 15.08; H113 7.71 13.28 15.64; O114 7.91 13.97 14.98; H115 7.05 13.63 13.83; H116 8.87 13.96 14.81"}, "run_times": ["search for the lowest product with the learned potential PET-MAD and D3(BJ), 3 runs (113 to 116 atoms): 410 to 612 s each on 16 vCPUs (AMD EPYC).", "search for the step's paths with the learned potential PET-MAD and D3(BJ) (116 atoms): 2,287 s on 16 vCPUs (Intel Xeon).", "starts for a second search with the learned potential PET-MAD and D3(BJ) (116 atoms): 431 s on 8 vCPUs (AMD EPYC).", "searches for saddles and their ends with a learned potential, and not DFT (116 atoms): 147 s on one shared H100.", "single points on a second search's paths with the learned potential PET-MAD and D3(BJ) (116 atoms): 250 s on 4 vCPUs (AMD EPYC).", "first guesses at the step's saddles with the learned potential PET-MAD and D3(BJ) (113 atoms): 223 s on 16 vCPUs (Intel Xeon).", "relaxations with a learned potential, and not DFT (113 atoms): 28 s on one shared H100.", "checks of the proposed structures with the learned potential PET-MAD and D3(BJ) (113 atoms): 23 s on 8 vCPUs (Intel Xeon).", "single points of a molecule or a capped cluster in HSE06-D3(BJ), ωB97M-V, r²SCAN+rVV10, in a triple-zeta basis, in PySCF, 6 runs (2 to 16 atoms): 10 to 193 s each on 8 vCPUs (AMD EPYC, Intel Xeon)."]}